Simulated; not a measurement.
{"material": "AlN with Lu on 33.3% of the cation sites, as a (0001) film at +3% biaxial strain", "wanted": "its permittivity, stiffness and piezoelectric constants", "series": ["AlN with 16 X on cation sites, in a cell of 48 formula units, as a film at +3% strain: the element X changes", "AlN with n Lu on cation sites, in a cell of 48 formula units, as a film at +3% strain: the number n changes", "AlN with 16 Lu on cation sites, in a cell of 48 formula units, as a film: the strain changes"], "method": "Plane-wave PAW DFT in our DFT code, at 0 K, in a neutral periodic cell of 48 formula units, Al32Lu16N48, with a smooth cutoff centred at 570 eV (510 in HSE06). Structures were searched with the learned potential PET-MAD, and relaxed on the forces of r²SCAN+rVV10. The cations are in one fixed quasi-random arrangement. The film is a bulk cell with no surfaces, whose plane is held at this strain from the same composition's stress-free wurtzite phase (positive is tensile). Its height is free. Values in r²SCAN, PBEsol and LDA are each relaxed again in that functional, on its own lattice. Gaps are between the last filled and the first empty level on four k-points that include Γ, after a search for lower electronic states, and HSE06's are on the r²SCAN+rVV10 structures. Optical permittivities and Born charges are by perturbation theory, on k-points that our DFT code refines. The ions' harmonic response, the stiffness and the Berry phases are by finite differences on the k-point (¼, ¼, ¼).", "definitions": "Permittivities are relative and at fixed strain, stiffnesses are at fixed field, and piezoelectric constants are the proper ones. All are those of one domain, with no part from moving walls, hopping defects or a change of phase. Axis 3 is c, from a cation to the anion that it bonds along c, and the tensors are averaged about it. d33f = e33/C33 and e31f = e31 − e33·C13/C33 are a clamped film's, kt² = e33²/(e33² + ε₀·ε33·C33), and the sound speed is the longitudinal one at open circuit. Stiffnesses are the slopes of the stress in the strained state, and C13 is that of σ3. The effective polar frequency is that at which one vibration with all the Born charges' strength would give the ions' part of the permittivity. The shifts are means along axis 3, for a field or a strain along it, and linearity is tested only there. Coordinations are Hoppe's effective ones.", "known_errors": ["Mean errors of r²SCAN+rVV10 against measurements at room temperature, with marks that were set beforehand: undoped wurtzites' stiffness, 5% on 15 values (mark 10%); undoped wurtzites' piezoelectric constants, 17% on 6 values (mark 20%); undoped wurtzites' static permittivity, 8% on 5 values (mark 15%); AlScN's stiffness, 5% on 14 values (mark 10%) and 8% on 6 changes with doping (mark 50%); AlScN's piezoelectric constants e, 10% on 11 values (mark 20%) and 22% on 2 changes with doping (mark 50%); AlScN's piezoelectric constants d, 13% on 7 values (mark 30%); d33 in wurtzite alloys other than AlScN, 57% on 4 values (mark 30%), which misses; their gain in d33, 37% on 6 changes with doping (mark 50%); AlN alloys' coupling, 36% on 7 values (mark 30%) and 65% on 2 changes with doping (mark 50%), which misses; AlN alloys' sound speed, 6% on 5 values (mark 7%) and 20% on 3 changes with doping (mark 50%); AlN alloys' static permittivity, 19% on 8 values (mark 20%); wurtzites' optical permittivity, 12% on 11 values (mark 10%) and 37% on 5 changes with doping (mark 50%), which misses.", "For AlN and its alloys alone, the sizes were off by these amounts: static permittivity −35 to +15% (9 values); constants e −13 to +24% (14 values); constants d −22 to +28% (9 values); coupling −4 to +94% (7 values); stiffness −16 to +14% (19 values); optical permittivity −6 to −3% (3 values).", "Most alloys' measured values are films' or resonators', and laboratories differ by up to about half, so that error may not all be the method's. Strained films, GaN's piezoelectric constants and hosts other than AlN, GaN and ZnO weren't checked against measurements.", "Against denser k-meshes, in three alloys, the semilocal permittivities, stiffnesses and e33 moved by 0.2% at most, and the shears' e by under 2%.", "In 8 polar cells VASP, along our DFT code's patterns of shifts, differed on average by 12.6% in the ions' part of ε33, 1.2% in e33 and 0.3% in C33.", "In 12 nitride alloys, the standard deviation between two or three quasi-random arrangements was 0 to 8% in e33, 1 to 12% in d33f and 0 to 5% in ε33."], "phases": {"wurtzite": {"static_permittivity_33": {"r²SCAN+rVV10": 14.18, "r²SCAN": 14.17, "PBEsol": 15.41, "LDA": 15.1}, "static_permittivity_11": {"r²SCAN+rVV10": 9.88, "r²SCAN": 9.94, "PBEsol": 10.41, "LDA": 10.18}, "optical_permittivity_33": {"r²SCAN+rVV10": 5.28, "r²SCAN": 5.25, "PBEsol": 5.84, "LDA": 5.77}, "optical_permittivity_11": {"r²SCAN+rVV10": 5.06, "r²SCAN": 5.03, "PBEsol": 5.53, "LDA": 5.48}, "e33_C_per_m2": {"r²SCAN+rVV10": 2.92, "r²SCAN": 2.85, "PBEsol": 3.14, "LDA": 3.25}, "e31_C_per_m2": {"r²SCAN+rVV10": -0.67, "r²SCAN": -0.63, "PBEsol": -0.71, "LDA": -0.75}, "e15_C_per_m2": {"r²SCAN+rVV10": -0.11, "r²SCAN": -0.1, "PBEsol": -0.12, "LDA": -0.13}, "d33f_pm_per_V": {"r²SCAN+rVV10": 15.86, "r²SCAN": 15.43, "PBEsol": 19.43, "LDA": 19.28}, "e31f_C_per_m2": {"r²SCAN+rVV10": -2.56, "r²SCAN": -2.44, "PBEsol": -3.02, "LDA": -3.2}, "thickness_coupling_kt2_percent": {"r²SCAN+rVV10": 26.9, "r²SCAN": 25.9, "PBEsol": 30.9, "LDA": 31.9}, "C33_GPa": {"r²SCAN+rVV10": 184, "r²SCAN": 185, "PBEsol": 162, "LDA": 169}, "C11_GPa": {"r²SCAN+rVV10": 257, "r²SCAN": 255, "PBEsol": 246, "LDA": 260}, "C12_GPa": {"r²SCAN+rVV10": 119, "r²SCAN": 114, "PBEsol": 118, "LDA": 127}, "C13_GPa": {"r²SCAN+rVV10": 120, "r²SCAN": 117, "PBEsol": 119, "LDA": 127}, "C44_GPa": {"r²SCAN+rVV10": 108, "r²SCAN": 107, "PBEsol": 103, "LDA": 107}, "sound_speed_along_c_km_per_s": {"r²SCAN+rVV10": 6.46, "r²SCAN": 6.44, "PBEsol": 6.22, "LDA": 6.31}, "gap_eV": {"r²SCAN+rVV10": 3.12, "r²SCAN": 3.16, "PBEsol": 2.56, "LDA": 2.55, "HSE06": 3.87}, "lattice_constants_A": {"r²SCAN+rVV10": [3.411, 4.932], "r²SCAN": [3.415, 4.949], "PBEsol": [3.417, 4.905], "LDA": [3.389, 4.853]}, "what_explains_them_in_r²SCAN+rVV10": {"c_over_a": 1.446, "mean_u": 0.409, "least_and_most_buckling_of_a_column_A": [0.17, 0.59], "volume_per_cation_site_A3": 24.84, "density_g_per_cm3": 6.037, "by_element": {"Al": {"coordination": 3.9, "bond_A": 1.938, "bader_charge_e": 2.48, "born_charge_11_33_e": [2.65, 2.81], "shift_against_N_pm_per_MV_per_cm": 0.34, "shift_against_N_pm_per_percent_of_strain": 1.4}, "Lu": {"coordination": 4.2, "bond_A": 2.201, "bader_charge_e": 1.94, "born_charge_11_33_e": [2.83, 3.31], "shift_against_N_pm_per_MV_per_cm": 0.51, "shift_against_N_pm_per_percent_of_strain": 2.14}, "N": {"coordination": 3.6, "bond_A": 1.988, "bader_charge_e": -2.3, "born_charge_11_33_e": [-2.71, -2.97]}}, "mean_stress_in_the_plane_GPa": 7.6, "effective_polar_frequency_11_33_per_cm": [542, 436], "ions'_part_of_the_permittivity_33": {"linear": 8.9, "between fields of ±1 MV/cm": 8.89}, "with_the_ions_clamped": {"e33_C_per_m2": -0.28, "C33_GPa": 341}, "ions'_part_of_e33_C_per_m2": {"linear": 3.2, "between strains of ±0.5%": 3.21}}}}, "changes": {"from": "AlN with Lu on 33.3% of the cation sites, as a (0001) film at 0% biaxial strain", "the wurtzite phase's static permittivity along c": {"r²SCAN+rVV10": 2.05, "r²SCAN": 2.02, "PBEsol": 2.52, "LDA": 2.48, "methods_agree_on_the_sign": "yes"}, "the wurtzite phase's e33, in C/m²": {"r²SCAN+rVV10": 0.76, "r²SCAN": 0.76, "PBEsol": 0.89, "LDA": 0.9, "methods_agree_on_the_sign": "yes"}, "the wurtzite phase's d33 with its plane clamped, in pm/V": {"r²SCAN+rVV10": 6.4, "r²SCAN": 6.31, "PBEsol": 8.62, "LDA": 8.47, "methods_agree_on_the_sign": "yes"}, "the wurtzite phase's thickness coupling kt², in %": {"r²SCAN+rVV10": 10.9, "r²SCAN": 10.8, "PBEsol": 13.3, "LDA": 13.4, "methods_agree_on_the_sign": "yes"}, "the wurtzite phase's C33, in GPa": {"r²SCAN+rVV10": -44, "r²SCAN": -44, "PBEsol": -47, "LDA": -48, "methods_agree_on_the_sign": "yes"}}, "r²SCAN+rVV10_structure_of_the_wurtzite_phase": {"cell_A": [[10.232, 0.0, 0.0], [0.0, 11.815, 0.0], [0.0, 0.0, 9.863]], "fractional_positions": {"Al": "0.9980 0.0142 0.0020; 0.1652 0.2410 0.0028; 0.9960 0.1582 0.2534; 0.9924 0.0106 0.5061; 0.1448 0.2559 0.5038; 0.9929 0.1720 0.7544; 0.1614 0.4109 0.7554; 0.9892 0.6735 0.2631; 0.1498 0.9270 0.2589; 0.9873 0.4939 0.5147; 0.9925 0.6714 0.7435; 0.1560 0.9243 0.7536; 0.3306 0.1688 0.2671; 0.5096 0.4060 0.2660; 0.5156 0.2465 0.4966; 0.3427 0.4938 0.0103; 0.5049 0.7454 0.9988; 0.5171 0.9191 0.2627; 0.5192 0.7503 0.5093; 0.5087 0.9082 0.7466; 0.8323 0.2442 0.9994; 0.6744 0.1574 0.2637; 0.6773 0.9967 0.5079; 0.8332 0.2481 0.5079; 0.6769 0.1643 0.7459; 0.8286 0.4111 0.7519; 0.6559 0.4956 0.9998; 0.8395 0.9216 0.2638; 0.6812 0.5020 0.5094; 0.8278 0.7506 0.5114; 0.6743 0.6667 0.7536; 0.8423 0.9257 0.7447", "Lu": "0.1567 0.4094 0.2312; 0.9935 0.4974 0.9749; 0.1578 0.7582 0.9975; 0.1535 0.7572 0.4901; 0.3354 0.9977 0.0011; 0.5031 0.2535 0.0046; 0.3382 0.9964 0.4829; 0.3273 0.1665 0.7280; 0.5072 0.4166 0.7322; 0.3404 0.6741 0.2387; 0.3286 0.4917 0.4811; 0.3348 0.6689 0.7431; 0.6720 0.0002 0.9913; 0.8302 0.4095 0.2443; 0.8311 0.7604 0.9867; 0.6728 0.6672 0.2435", "N": "0.9945 0.0033 0.1984; 0.1633 0.2240 0.1979; 0.9907 0.1685 0.4477; 0.1343 0.4105 0.4508; 0.0000 0.0116 0.6968; 0.1389 0.2589 0.6958; 0.9986 0.1745 0.9483; 0.1836 0.4050 0.9630; 0.9908 0.5245 0.1937; 0.1484 0.7636 0.2291; 0.9746 0.6544 0.4609; 0.1420 0.9359 0.4470; 0.9960 0.4974 0.7160; 0.1478 0.7626 0.7157; 0.9952 0.6695 0.9305; 0.1478 0.9356 0.9460; 0.3398 0.0017 0.2343; 0.5040 0.2418 0.2303; 0.3278 0.1884 0.4646; 0.5266 0.4095 0.4634; 0.3343 0.9783 0.7099; 0.5216 0.2367 0.6913; 0.3223 0.1729 0.9481; 0.4971 0.4289 0.9506; 0.3508 0.4842 0.2184; 0.5094 0.7730 0.1896; 0.3520 0.6796 0.4685; 0.5299 0.9065 0.4540; 0.3118 0.4888 0.6995; 0.5252 0.7515 0.6994; 0.3432 0.6569 0.9788; 0.5043 0.8952 0.9358; 0.6738 0.0002 0.2158; 0.8333 0.2273 0.1938; 0.6759 0.1603 0.4561; 0.8316 0.4113 0.4669; 0.6730 0.9995 0.7040; 0.8336 0.2493 0.6997; 0.6805 0.1735 0.9364; 0.8089 0.4037 0.9506; 0.6490 0.4871 0.1929; 0.8488 0.7677 0.2089; 0.6731 0.6639 0.4632; 0.8381 0.9178 0.4602; 0.6902 0.5114 0.6999; 0.8322 0.7569 0.7080; 0.6550 0.6546 0.9523; 0.8553 0.9350 0.9338"}}, "run_times": ["one phase's search with PET-MAD, and its r²SCAN+rVV10 relaxations in our DFT code (96 atoms): 219 s on 4 vCPUs (AMD EPYC).", "one phase's search with PET-MAD, and its r²SCAN+rVV10 relaxations in our DFT code (96 atoms): 222 s on 8 vCPUs (Intel Xeon).", "one phase's r²SCAN+rVV10 relaxations in our DFT code as a clamped film, with starts and steps from PET-MAD (96 atoms): 124 s on 8 vCPUs (AMD EPYC).", "r²SCAN+rVV10 relaxations and responses to fields and strains, for 1 phase, in our DFT code (96 atoms): 779 s on 16 vCPUs (AMD EPYC).", "the phases relaxed again in r²SCAN, in our DFT code, with steps from PET-MAD (96 atoms): 88 s on 8 vCPUs (AMD EPYC).", "r²SCAN relaxations and responses to fields and strains, for 1 phase, in our DFT code (96 atoms): 1,457 s on 16 vCPUs (AMD EPYC 9755).", "the phases relaxed again in PBEsol, in our DFT code, with steps from PET-MAD (96 atoms): 80 s on 8 vCPUs (AMD EPYC).", "PBEsol relaxations and responses to fields and strains, for 1 phase, in our DFT code (96 atoms): 1,787 s on 16 vCPUs (Intel Xeon).", "the phases relaxed again in LDA, in our DFT code, with steps from PET-MAD (96 atoms): 63 s on 8 vCPUs (AMD EPYC).", "LDA relaxations and responses to fields and strains, for 1 phase, in our DFT code (96 atoms): 1,192 s on 16 vCPUs (AMD EPYC).", "HSE06 single points in our DFT code, with a search for lower electronic states (96 atoms): 216 s on 16 vCPUs (AMD EPYC)."]}